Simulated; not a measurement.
{"title": "Diffusion of Ru through NiAl, by Ni vacancies", "series": ["Guests in NiAl, on the Ni site", "Ru in intermetallic compounds, on a host atom's site"], "method": "Plane-wave PAW DFT in our DFT code, in a neutral periodic cell of the ideal crystal, of fixed size, at 0 K, with no zero-point energy or spin–orbit coupling. The learned potential PET-OMat-S 1.0 proposed starting structures, and gives none of the values. r²SCAN relaxed them with quicker settings: a 2×2×2 k-mesh, a smearing of 0.2 eV, coarser grids, larger cores for a host's late metals, and plane waves that fade out around 390 eV. r²SCAN's energies are single points at those structures, on a 6×6×6 mesh (interpolated from a coarser one) with that cutoff at 510 eV and a search for lower electronic and magnetic states, and are extrapolated from a smearing of 0.1 eV to none. PBEsol, RPBE and optB86b-vdW gave single points on the coarse mesh, with spin only where r²SCAN has moments and with those structures stretched to each one's own lattice, and take r²SCAN's correction for the mesh.", "search": "The potential found 6 forms and tried 44 paths between them. r²SCAN then made 7 relaxations, screened the saddles that could matter by single points, and made 3 climbing-image elastic bands, from bent starts. No saddle's vibrations were calculated. The search allows one vacancy, within 5.2 Å of the guest, and at most one host atom on a wrong site, so it leaves out clusters of vacancies. This is diffusion through the perfect lattice, while in a real film grain boundaries are often much faster.", "definitions": "The migration barrier is the highest saddle of the lowest path found on which the guest can travel without end, over the defect's lowest form. The pair has to travel as a whole, so the vacancy must also get round the guest, or leave it and come back. A binding energy is positive where the two attract. The activation energies are the highest saddle over the lone guest on its site, with and without the cost of making the vacancy, and hold at low temperature while few guests are paired. But where a vacancy costs less than the binding energy, most guests on these sites are paired in equilibrium, so the one with equilibrium vacancies counts from the pair, and equals the migration barrier. Clusters aren't allowed for. A guest that prefers another sort of site has to pay that difference too. A removed host atom goes to a reservoir at either of two limits. Each is where the host meets that pure element (face-centred cubic Ni; face-centred cubic Al) or, if that comes first, where the other element's vacancies cost nothing. Each method has its own limits, which are named as in r²SCAN. These are outer bounds, which ignore antisites, the host's other compounds and any that the guest would form. A relaxation volume is by how much the defect would swell a free crystal, and directions are on the conventional cell's three axes.", "known_errors": "Against measurements, the main method's activation energies with equilibrium vacancies, taken at a pure element's chemical potential or midway between the two and not at these records' narrower limits, were 51% off on average (2.25 eV, and at worst 101% too high, for Mo in MoSi₂) for 10 cases in TiC, ZrC, NbC, NiAl, MoSi₂, TiSi₂, CoSi₂ and TiN, and 9 were too high. That misses our mark for the values. The other functionals erred alike. The cell's size and the search's limits explain a part. The rest, which wasn't tested, is probably that real samples are off stoichiometry, and diffuse by clusters of defects or along boundaries. So diffusion in a real film may be many decades faster. The barrier wasn't checked apart from the other terms. In tests, a final mesh 1.6 times as dense moved 9 barriers by 0.01 eV on average (0.4% of their size, and 0.03 eV at most), and 21 vacancies' formation energies by 0.03 eV on average (1.4% of their size, and 0.13 eV at most). Cells of twice the size moved 14 barriers by 0.09 eV on average (3.0% of their size, and 0.39 eV at most), and 12 vacancies' formation energies by 0.07 eV on average (2.3% of their size, and 0.29 eV at most). VASP in our DFT code's place moved 7 barriers by 0.01 eV on average (0.3% of their size, and 0.02 eV at most), and 4 vacancies' formation energies by 0.01 eV on average (0.3% of their size, and 0.02 eV at most). The search can miss a lower path or form. Of 53 routes that a test searched again, twice as hard and with other potentials, 4 ended with a saddle or a resting form over 0.1 eV lower, and 2 with one that much higher, by up to 23% of the barrier. Binding energies are less sure in proportion. The denser mesh moved 7 of them by 0.03 eV on average (9% of their size, and 0.06 eV at most), and the larger cells moved 10 by 0.04 eV (10%, and 0.14 eV at most).", "host": {"name": "NiAl", "structure": "CsCl type", "space_group": "Pm-3m (221)", "r²SCAN lattice constants, Å": [2.864, 2.864, 2.864], "r²SCAN bulk modulus, GPa": 176, "supercell": "108 sites, at least 12.15 Å from their images", "formation energy, eV per atom": {"r²SCAN": -0.67, "PBEsol": -0.67, "RPBE": -0.64, "optB86b-vdW": -0.66}, "r²SCAN mean Bader charges, e": {"Ni": -1.94, "Al": 1.94}, "r²SCAN chemical potentials, in eV from the pure elements'": {"Ni-rich": {"Ni": 0.0, "Al": -1.34}, "Al-rich (where Ni vacancies cost nothing)": {"Ni": -1.06, "Al": -0.29}}}, "values": {"migration barrier, eV": {"r²SCAN": 3.59, "PBEsol": 3.44, "RPBE": 3.19, "optB86b-vdW": 3.3}, "vacancy's formation energy, eV": {"against pure Ni": {"r²SCAN": 1.06, "PBEsol": 1.12, "RPBE": 1.04, "optB86b-vdW": 1.06}, "Ni-rich": {"r²SCAN": 1.06, "PBEsol": 1.12, "RPBE": 1.04, "optB86b-vdW": 1.06}, "Al-rich (where Ni vacancies cost nothing)": {"r²SCAN": 0.0, "PBEsol": 0.0, "RPBE": 0.0, "optB86b-vdW": 0.0}}, "activation energy with equilibrium vacancies, eV": {"Ni-rich": {"r²SCAN": 4.59, "PBEsol": 4.51, "RPBE": 4.19, "optB86b-vdW": 4.32}, "Al-rich (where Ni vacancies cost nothing)": {"r²SCAN": 3.59, "PBEsol": 3.44, "RPBE": 3.19, "optB86b-vdW": 3.3}}, "binding energy of the lowest pair, eV": {"r²SCAN": 0.05, "PBEsol": 0.05, "RPBE": 0.04, "optB86b-vdW": 0.04}, "activation energy at a fixed concentration of vacancies, eV": {"r²SCAN": 3.54, "PBEsol": 3.39, "RPBE": 3.15, "optB86b-vdW": 3.26}, "r²SCAN binding energy of a pair 4.96 Å apart, eV": 0.0, "the path's highest hop that moves the guest": {"in which": "the guest moves 2.95 Å", "its top over the lowest pair, eV": {"r²SCAN": 3.59, "PBEsol": 3.44, "RPBE": 3.19, "optB86b-vdW": 3.3}}, "directions": "That barrier is for travel in all three dimensions.", "agreement": "r²SCAN, PBEsol, RPBE and optB86b-vdW put the migration barrier from 3.19 to 3.59 eV, a spread of 11% of r²SCAN's value."}, "rates": {"about": "Each is log₁₀ of a rate in s⁻¹, as ν exp(−E/kT) with that functional's energy. ν is 4.4 THz, the frequency in a sine-shaped well of the limiting hop's r²SCAN height, length and mass. That leaves out the entropy and the number of equivalent hops, which can add two or more decades, and an error of 0.1 eV is 0.75 decades at 400 °C.", "one pair's passages over the highest saddle": {"100 °C": {"r²SCAN": -35.8, "PBEsol": -33.8, "RPBE": -30.5, "optB86b-vdW": -31.9}, "400 °C": {"r²SCAN": -14.2, "PBEsol": -13.1, "RPBE": -11.3, "optB86b-vdW": -12.1}, "800 °C": {"r²SCAN": -4.2, "PBEsol": -3.5, "RPBE": -2.3, "optB86b-vdW": -2.9}}}, "the lowest form, in r²SCAN": {"form": "The guest is on a site of Ni, 0.02 Å from its centre. Empty site: Ni (4.0 Å from the guest).", "guest's nearest atoms' distances, Å": {"Al": [2.51, 2.51, 2.51, 2.51, 2.51, 2.51, 2.52, 2.53], "Ni": [2.86, 2.86, 2.86, 2.86, 2.87, 2.87]}, "guest's Bader charge, e": -3.14, "guest's Bader volume, Å³": 24.7, "guest's moment, μB": 0.0, "relaxation volume, Å³": 0.7, "atoms around the guest (x y z from it, Å)": "Al 1.43 -1.46 -1.47; Al -1.47 1.45 1.43; Al -1.47 -1.45 1.43; Al 1.43 1.46 -1.47; Al 1.47 1.42 1.47; Al 1.47 -1.42 1.47; Al -1.46 1.44 -1.46; Al -1.46 -1.45 -1.46; Ni 2.86 0.00 -0.05; Ni -0.06 0.00 2.86; Ni -0.01 2.86 -0.01; Ni -0.01 -2.86 -0.01; Ni -0.02 0.00 -2.87; Ni -2.87 0.00 -0.02"}, "the highest saddle, in r²SCAN": {"on a hop in which": "the guest moves 2.95 Å", "guest's nearest atoms' distances, Å": {"Al": [2.34, 2.34, 2.34, 2.34]}, "guest's moment, μB": 0.0, "relaxation volume, Å³": 5.1, "atoms around the guest (x y z from it, Å)": "Al 1.65 -1.65 0.00; Al 1.65 1.65 0.00; Al -1.65 1.65 0.00; Al -1.65 -1.65 0.00; Ni 2.87 0.00 1.39; Ni 2.87 0.00 -1.39; Ni 0.00 -2.87 -1.39; Ni 0.00 -2.87 1.39; Ni 0.00 2.88 -1.39; Ni 0.00 2.88 1.39; Ni -2.88 0.00 1.39; Ni -2.88 0.00 -1.39; Al 1.39 -1.39 2.78; Al 1.39 -1.39 -2.78; Al 1.39 1.39 -2.78; Al 1.39 1.39 2.78; Al -1.39 -1.39 2.78; Al -1.39 -1.39 -2.78; Al -1.39 1.39 2.78; Al -1.39 1.39 -2.78"}, "path": {"about": "Energies here are r²SCAN's with the quicker settings, over form A, which is the lowest with the final ones. These hops can be repeated without end, and each round advances the guest by 1.65 Å along [1 1 -1] on average.", "forms": {"A": {"energy, eV": 0.0, "form": "The guest is on a site of Ni, 0.02 Å from its centre. Empty site: Ni (4.0 Å from the guest)."}, "B": {"energy, eV": 0.13, "form": "The guest is on a site of Ni, 0.04 Å from its centre. Empty site: Ni (2.9 Å from the guest)."}}, "hops": [{"from": "A", "to": "B", "in which": "an atom of Ni moves 2.96 Å", "top, eV": 2.84}, {"from": "B", "to": "B", "in which": "the guest moves 2.95 Å", "top, eV": 3.62}, {"from": "B", "to": "A", "in which": "an atom of Ni moves 2.96 Å", "top, eV": 2.84}]}, "run_times": ["r²SCAN relaxation of the perfect supercell, in our DFT code (108 atoms): 32 s on 16 vCPUs (AMD EPYC).", "r²SCAN single points at the full cutoff, on the fine mesh with a search for lower electronic states, and on the coarse mesh, in our DFT code, 5 runs (107 to 108 atoms): 1,017 to 1,841 s each on 16 vCPUs (AMD EPYC).", "single points in PBEsol, RPBE, optB86b-vdW, in our DFT code, 4 runs (107 to 108 atoms): 82 to 319 s each on 8 vCPUs (AMD EPYC).", "relaxations of a reference crystal or molecule in each functional, in our DFT code, 8 runs (1 to 4 atoms): 4 to 18 s each on 8 vCPUs (AMD EPYC).", "a search for forms and paths with the learned potential PET-OMat-S 1.0, which only proposes structures (107 atoms): 417 s on 8 vCPUs (AMD EPYC).", "a stretch of the search for the lowest path, which is many r²SCAN relaxations and elastic bands, in our DFT code (107 atoms): 455 s on 16 vCPUs (AMD EPYC).", "r²SCAN single points at the full cutoff, on the fine mesh with a search for lower electronic states, and on the coarse mesh, in our DFT code (107 atoms): 1,727 s on 32 vCPUs (Intel Xeon).", "a search for single sites' forms with the learned potential PET-OMat-S 1.0, which only proposes structures, 2 runs (107 to 108 atoms): 31 to 409 s each on 4 vCPUs (AMD EPYC, Intel Xeon).", "r²SCAN relaxations of one site, in our DFT code, 2 runs (107 to 108 atoms): 25 to 88 s each on 8 vCPUs (AMD EPYC)."]}